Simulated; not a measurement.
{"formula": "Ti2MoSn", "space_group": "P4/mmm", "property": "electric field gradients and quadrupole couplings", "method": {"name": "r²SCAN", "program": "dft", "known_error": "In our tests on 74 crystals, 83 quadrupole couplings of various elements lay typically 10% from the measured ones, and within 25% four times in five, though small ones can be far off."}, "notes": ["The gradients are for atoms at rest. Vzz is the tensor's principal value of largest size. A coupling is the size of eQVzz/h, for the isotope's tabulated quadrupole moment Q (Stone, IAEA, INDC(NDS)-0833, 2021).", "Spin–orbit coupling is left out, which can move the gradients at and beside Sn. In our tests it moved some heavy elements' by next to nothing, and Bi's in Bi₂Se₃ by over half."], "caution": "Some of these results are doubtful; see the notes after them.", "structure": {"cell": {"a": 4.403, "c": 3.52}, "sites": [["Ti", "2e", 0, 0.5, 0.5], ["Mo", "1a", 0, 0, 0], ["Sn", "1c", 0.5, 0.5, 0]], "relaxed_in": "r²SCAN", "starting_structure": "a calculated one from the Alexandria database"}, "values": {"sites": {"Ti": {"Vzz_1e21_V_per_m2": -5.75, "asymmetry": 0.23, "Vzz_axis": "at right angles to c", "isotope": "49Ti", "quadrupole_coupling_size_MHz": 34.3, "highest_NQR_line_MHz": 7.32}, "Mo": {"Vzz_1e21_V_per_m2": -6.04, "asymmetry": 0.0, "isotope": "95Mo", "quadrupole_coupling_size_MHz": 3.21, "highest_NQR_line_MHz": 0.964}, "Sn": {"Vzz_1e21_V_per_m2": 3.85, "asymmetry": 0.0}}}, "ground_state": {"method": "r²SCAN", "program": "dft", "energy_above_hull_meV_per_atom": 60, "magnetic_order": "none"}, "notes_on_the_results": {"notes": ["At Mo and Sn, a coarser mesh of k-points may change the gradient by up to a quarter, or by 0.04 × 10²¹ V/m² where it is small.", "The remaining notes are on the crystal's structure and ground state.", "The crystal lies 60 meV per atom above another structure of this formula, one built by analogy with a form of Ti₂NbSn, in space group Cmcm."]}, "run_times": {"this_property": ["r²SCAN single point with electric field gradients (4 atoms, 14,256 k-points): 10 s on 16 vCPUs (AMD EPYC).", "r²SCAN single point with electric field gradients (4 atoms, 5,408 k-points): 33 s on 4 vCPUs (Intel Xeon).", "Together these used 4.9 vCPU-minutes."]}}